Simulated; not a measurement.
{"material": "amorphous SiO₂/largely crystalline HfO₂ with an oxide layer of 50% Sc and 50% W", "family": "dipole layers between amorphous silica and largely crystalline hafnia", "design": {"dopant": "W", "codopant": "Sc", "share": 50}, "added_cations_1e14_per_cm2": {"Sc": 3.63, "W": 3.63}, "method": "Learned potentials made this structure. NEP89 quenched the two films, and PET-MAD relaxed them, and then, with every mass set to 25 u, melted the middle of the stack at 5000 K, held it at 3200 K for 4.5 ps, cooled it to 1400 K in 9 ps and then to 100 K, and relaxed it. r²SCAN at 500 eV (PAW, Γ point, dipole correction) then relaxed it for up to 12 steps, towards 0.12 eV/Å. Atoms tagged 0 stayed where the potentials put them, and those tagged 2 moved as one body. The undoped stacks' and crystalline oxides' values were calculated beforehand in the DFT code, with the same PAW files. A threshold shift is the vacuum step of a blank, which is the same stack with a layer of HfO₂, less this stack's.", "check_against_measurements": "This method missed its check: for six elements, differences between mean shifts were 0.32 V off, where 0.25 was allowed and predicting no change gives 0.44. That supports a large change's direction, and not its size. The other quantities are unchecked. Measured with Sc alone, in other stacks: −0.05 V for a whole film of its oxide, with fixed charge taken out (Adachi et al., ECS Transactions 11(4), 157, 2007). No measured shift was compared for W.", "limits": "There is no silicon channel, gate metal or fixed charge, and the layer was put at the interface by hand. The potentials have no explicit long-range electrostatics. PET-MAD's energies favour large dipoles more than r²SCAN's do, so it probably exaggerates differences between layers. The slab's free faces can set its gap. The melt's height is fixed by an assumed volume for each oxide, which the added thickness mostly repeats.", "note": "This is one small glass. Its step scatters from glass to glass by 0.6 to 1.2 V, depending on the layer, so only the mean of many is a prediction. A state's shares are as the DFT code divides it among the atoms, and another division would give other shares.", "zero_of_the_shifts": "The blank only adds HfO₂ to HfO₂, which should shift nothing, yet its vacuum step lies 0.26 ± 0.05 V from that of the stack with no layer, for an unknown cause. So the zero of these shifts is unsure by about that much, and those from the blank were mostly more negative than the measured ones. This layer's mean shift is negative from the blank and positive from the stack with no layer, so the calculation doesn't show which way it moves a threshold.", "threshold_shift_of_all_cells_V": {"mean": -0.121, "standard_error": 0.074, "cells": 128, "mean_from_the_stack_with_no_layer": 0.144}, "r2SCAN": {"vacuum_step_hafnia_less_silica_eV": -1.045, "slab_gap_eV": 3.283, "highest_filled_state_shares": {"Si": 0.0, "O": 0.95, "Hf": 0.04, "W": 0.0, "Sc": 0.0}, "lowest_empty_state_shares": {"Si": 0.01, "O": 0.38, "Hf": 0.05, "W": 0.54, "Sc": 0.02}, "threshold_shift_V": -0.483, "largest_force_left_eV_per_angstrom": 0.42, "dopants": {"Sc": {"effective_coordination_number": 5.08, "oxygen_bond_angstrom": 2.062, "share_of_its_oxygens_on_Si": 0.11, "share_of_its_oxygens_on_Hf": 0.58}, "W": {"effective_coordination_number": 4.86, "oxygen_bond_angstrom": 1.85, "share_of_its_oxygens_on_Si": 0.2, "share_of_its_oxygens_on_Hf": 0.45}}, "Si_O_Si_bridges": 44, "oxygens_on_one_Si": 8, "O_O_bonds": 0}, "structure_from_the_learned_potentials": {"cell_angstrom": [10.5, 10.5, 30.0], "elements": "Si O O O O O O O O O Si O Si O O Si Si Si O O O O Si O O O O O Si O O Si O O O Si Si O O O O O O O O Si O Si O O Si Si Si O Si Si Si Si O O Si O O Si O O O Si O O Si O O O Hf Hf Hf O O Hf Hf O O O O Hf O O O Hf O O Hf O O O Hf O O Hf Hf Hf O Hf O O O O Hf O Hf O O O Hf Hf O O O O Hf O Hf O Hf O O O O Hf O O O O O O O Hf O O O O Hf Hf W O O O W Sc O O O O W O O O O O Sc O Sc Sc O W O O O O", "tags": "10111111100010110000100100100100111111000100100010111111100011001100011121121111111122221112121212122121122122222111212221212212122211211121122211111111111111111111111111", "positions_angstrom": [[6.266, 6.033, 13.646], [1.604, 3.578, 8.728], [9.028, 1.644, 9.716], [1.123, 5.331, 10.65], [8.864, 4.594, 15.872], [8.099, 9.724, 9.96], [7.233, 0.116, 12.425], [7.481, 5.832, 12.535], [5.536, 9.637, 10.706], [5.848, 6.997, 9.091], [1.526, 3.075, 7.195], [8.261, 9.441, 5.464], [6.064, 2.936, 13.697], [1.726, 1.472, 7.13], [9.918, 6.886, 11.927], [0.922, 6.829, 11.259], [8.939, 3.014, 6.11], [4.393, 4.19, 7.137], [9.164, 0.213, 7.587], [5.529, 4.785, 6.079], [4.578, 1.54, 10.164], [5.599, 0.946, 6.293], [9.341, 0.075, 5.97], [0.819, 6.059, 17.38], [7.541, 5.536, 7.648], [2.897, 3.779, 6.532], [5.228, 2.751, 12.334], [0.413, 10.182, 5.708], [8.28, 0.438, 8.908], [3.1, 3.516, 10.838], [4.138, 5.215, 8.37], [7.196, 8.347, 6.096], [2.103, 7.073, 12.382], [7.511, 8.188, 11.884], [0.556, 0.134, 10.144], [10.249, 1.394, 10.762], [1.517, 9.458, 9.6], [4.915, 6.708, 13.025], [1.435, 9.415, 7.948], [3.192, 10.084, 6.06], [8.231, 4.339, 5.407], [9.674, 1.031, 12.209], [5.116, 2.912, 7.833], [6.744, 0.899, 8.622], [8.276, 6.602, 9.933], [7.1, 5.345, 6.089], [7.702, 2.66, 7.134], [7.386, 6.855, 8.592], [2.966, 9.84, 10.241], [7.171, 6.848, 5.409], [1.609, 3.823, 10.309], [4.923, 5.717, 9.669], [4.632, 3.016, 10.858], [7.589, 2.431, 13.587], [4.42, 10.449, 9.861], [8.33, 6.841, 11.556], [7.061, 9.562, 11.206], [1.708, 10.411, 6.691], [7.702, 8.119, 7.626], [9.097, 1.572, 5.318], [7.161, 7.33, 16.377], [3.169, 4.84, 13.136], [4.488, 10.1, 8.288], [6.295, 1.896, 7.431], [1.037, 7.998, 10.132], [0.612, 2.739, 10.963], [5.653, 8.899, 6.114], [4.717, 10.113, 6.679], [10.487, 3.394, 6.621], [5.535, 4.296, 10.285], [3.515, 6.208, 12.352], [3.884, 6.265, 10.759], [4.738, 6.019, 24.681], [1.205, 6.187, 20.972], [7.911, 4.307, 20.626], [6.176, 9.522, 23.155], [10.454, 2.541, 19.341], [3.674, 2.472, 20.727], [1.389, 7.92, 18.894], [7.713, 0.704, 20.587], [2.607, 7.888, 20.555], [2.944, 2.428, 15.852], [6.398, 2.394, 20.968], [6.474, 5.976, 20.998], [2.296, 6.021, 24.63], [0.926, 2.521, 23.149], [9.988, 9.521, 24.681], [5.062, 0.772, 22.863], [3.724, 6.241, 20.537], [5.147, 2.648, 19.322], [6.714, 8.793, 16.992], [10.31, 7.771, 22.867], [5.204, 9.376, 18.391], [5.063, 7.77, 22.868], [3.091, 5.866, 16.039], [10.312, 4.272, 22.865], [10.087, 8.675, 15.6], [2.296, 2.522, 24.623], [9.254, 7.761, 19.058], [8.842, 4.27, 24.258], [6.179, 2.521, 23.16], [10.401, 6.032, 19.357], [9.988, 6.021, 24.681], [7.745, 7.822, 20.584], [3.717, 9.58, 19.964], [5.062, 4.27, 22.867], [2.338, 0.769, 22.668], [3.849, 1.392, 18.312], [0.927, 6.022, 23.155], [2.296, 9.525, 24.628], [3.59, 4.269, 24.255], [7.547, 2.524, 24.637], [7.59, 4.267, 22.674], [6.532, 9.574, 21.11], [2.672, 4.375, 20.546], [10.333, 9.569, 19.267], [7.59, 0.776, 22.674], [1.172, 2.428, 21.022], [7.589, 7.771, 22.673], [4.737, 9.52, 24.679], [3.59, 0.769, 24.253], [8.958, 2.552, 20.746], [6.176, 6.02, 23.157], [8.989, 6.01, 20.84], [3.591, 7.769, 24.256], [7.546, 9.524, 24.628], [9.002, 9.547, 20.783], [2.34, 4.273, 22.669], [1.239, 9.52, 20.995], [8.841, 7.77, 24.257], [9.99, 2.52, 24.678], [10.31, 0.77, 22.863], [0.387, 2.758, 17.262], [4.047, 4.318, 19.02], [4.737, 2.518, 24.682], [9.077, 0.787, 18.983], [9.557, 9.624, 13.987], [2.515, 0.787, 20.497], [7.547, 6.022, 24.63], [6.132, 7.88, 19.316], [1.609, 8.288, 15.928], [2.339, 7.771, 22.673], [0.927, 9.521, 23.153], [8.842, 0.77, 24.258], [9.957, 3.162, 15.808], [6.446, 0.502, 18.8], [9.807, 9.812, 17.124], [8.774, 7.381, 16.091], [8.499, 0.7, 13.679], [7.984, 0.398, 17.222], [5.668, 2.78, 17.213], [5.295, 2.006, 14.81], [6.569, 4.185, 19.129], [7.64, 0.283, 15.207], [2.264, 7.069, 17.071], [6.589, 7.006, 14.881], [9.84, 1.717, 14.709], [6.694, 6.081, 17.332], [1.125, 0.764, 19.075], [8.338, 2.326, 16.822], [2.654, 4.245, 14.871], [0.742, 4.04, 14.834], [5.357, 5.977, 19.225], [7.498, 4.133, 17.301], [1.148, 4.28, 19.307], [4.417, 1.632, 16.46], [5.978, 4.499, 14.199], [4.588, 10.334, 16.487], [3.808, 7.606, 17.989], [9.138, 4.372, 18.832]]}, "structure_after_r2SCAN": {"cell_angstrom": [10.5, 10.5, 30.0], "elements": "Si O O O O O O O O O Si O Si O O Si Si Si O O O O Si O O O O O Si O O Si O O O Si Si O O O O O O O O Si O Si O O Si Si Si O Si Si Si Si O O Si O O Si O O O Si O O Si O O O Hf Hf Hf O O Hf Hf O O O O Hf O O O Hf O O Hf O O O Hf O O Hf Hf Hf O Hf O O O O Hf O Hf O O O Hf Hf O O O O Hf O Hf O Hf O O O O Hf O O O O O O O Hf O O O O Hf Hf W O O O W Sc O O O O W O O O O O Sc O Sc Sc O W O O O O", "tags": "10111111100010110000100100100100111111000100100010111111100011001100011121121111111122221112121212122121122122222111212221212212122211211121122211111111111111111111111111", "positions_angstrom": [[6.296, 6.151, 13.525], [1.604, 3.578, 8.728], [9.013, 1.67, 9.696], [1.137, 5.415, 10.596], [8.802, 5.004, 15.623], [8.118, 9.753, 9.987], [7.29, 0.122, 12.49], [7.499, 5.848, 12.439], [5.56, 9.706, 10.732], [5.848, 6.997, 9.091], [1.526, 3.075, 7.195], [8.261, 9.441, 5.464], [6.076, 3.075, 13.656], [1.726, 1.472, 7.13], [9.936, 6.93, 11.918], [0.928, 6.898, 11.239], [8.939, 3.014, 6.11], [4.393, 4.19, 7.137], [9.164, 0.213, 7.587], [5.529, 4.785, 6.079], [4.552, 1.579, 10.162], [5.599, 0.946, 6.293], [9.341, 0.075, 5.97], [0.566, 7.079, 17.022], [7.541, 5.536, 7.648], [2.897, 3.779, 6.532], [5.16, 2.799, 12.362], [0.413, 10.182, 5.708], [8.28, 0.438, 8.908], [3.062, 3.56, 10.862], [4.138, 5.215, 8.37], [7.196, 8.347, 6.096], [2.114, 7.163, 12.35], [7.527, 8.21, 11.867], [0.6, 0.242, 10.112], [10.247, 1.471, 10.733], [1.521, 9.521, 9.596], [4.956, 6.828, 12.885], [1.435, 9.415, 7.948], [3.192, 10.084, 6.06], [8.231, 4.339, 5.407], [9.702, 1.102, 12.191], [5.116, 2.912, 7.833], [6.744, 0.899, 8.622], [8.317, 6.64, 9.9], [7.1, 5.345, 6.089], [7.702, 2.66, 7.134], [7.386, 6.855, 8.592], [2.978, 9.863, 10.238], [7.171, 6.848, 5.409], [1.589, 3.887, 10.299], [4.91, 5.734, 9.662], [4.592, 3.049, 10.877], [7.582, 2.556, 13.459], [4.431, 10.48, 9.864], [8.362, 6.88, 11.517], [7.083, 9.609, 11.244], [1.708, 10.411, 6.691], [7.702, 8.119, 7.626], [9.097, 1.572, 5.318], [6.997, 7.702, 16.182], [3.225, 4.989, 13.152], [4.488, 10.1, 8.288], [6.295, 1.896, 7.431], [1.005, 8.083, 10.136], [0.544, 2.852, 10.948], [5.653, 8.899, 6.114], [4.717, 10.113, 6.679], [10.487, 3.394, 6.621], [5.501, 4.326, 10.308], [3.533, 6.314, 12.296], [3.835, 6.315, 10.696], [4.928, 6.612, 24.556], [1.358, 6.719, 20.851], [8.077, 4.895, 20.491], [6.366, 10.115, 23.029], [10.606, 3.151, 19.177], [3.834, 3.088, 20.721], [1.545, 8.384, 18.803], [7.873, 1.269, 20.454], [2.78, 8.425, 20.462], [2.98, 2.912, 15.919], [6.576, 2.945, 20.847], [6.656, 6.554, 20.886], [2.486, 6.614, 24.505], [1.116, 3.114, 23.024], [10.178, 10.114, 24.556], [5.252, 1.365, 22.738], [3.894, 6.794, 20.474], [5.249, 3.257, 19.287], [6.366, 9.1, 16.691], [10.501, 8.364, 22.741], [5.321, 9.842, 18.28], [5.253, 8.363, 22.742], [2.972, 6.31, 16.058], [10.502, 4.865, 22.74], [10.206, 8.862, 15.768], [2.486, 3.114, 24.497], [9.394, 8.369, 18.99], [9.032, 4.863, 24.133], [6.369, 3.114, 23.034], [10.513, 6.62, 19.199], [10.178, 6.614, 24.556], [7.908, 8.395, 20.471], [3.869, 10.101, 19.888], [5.252, 4.863, 22.742], [2.528, 1.362, 22.542], [3.96, 1.916, 18.429], [1.117, 6.615, 23.03], [2.486, 10.118, 24.502], [3.78, 4.862, 24.13], [7.737, 3.117, 24.512], [7.78, 4.86, 22.549], [6.688, 10.155, 20.976], [2.75, 4.952, 20.417], [10.501, 10.165, 19.207], [7.78, 1.369, 22.549], [1.356, 3.119, 20.838], [7.779, 8.364, 22.548], [4.927, 10.113, 24.553], [3.78, 1.362, 24.127], [9.136, 3.149, 20.595], [6.366, 6.613, 23.032], [9.174, 6.584, 20.715], [3.781, 8.362, 24.131], [7.737, 10.117, 24.502], [9.173, 10.15, 20.706], [2.53, 4.866, 22.543], [1.418, 10.099, 20.858], [9.031, 8.363, 24.132], [10.18, 3.112, 24.553], [10.501, 1.363, 22.738], [0.404, 3.301, 17.067], [4.154, 4.885, 18.93], [4.927, 3.111, 24.556], [9.273, 1.369, 18.878], [9.643, 9.85, 14.137], [2.734, 1.375, 20.316], [7.737, 6.615, 24.504], [6.359, 8.392, 19.165], [1.943, 8.985, 15.829], [2.529, 8.364, 22.547], [1.117, 10.114, 23.028], [9.032, 1.363, 24.132], [9.926, 3.591, 15.61], [6.668, 0.91, 18.608], [9.96, 10.222, 17.089], [8.603, 7.881, 16.111], [8.55, 0.835, 13.686], [8.179, 0.927, 17.146], [5.7, 3.27, 17.176], [5.343, 2.216, 14.855], [6.696, 4.748, 19.035], [7.653, 0.577, 15.225], [2.342, 7.704, 16.985], [6.638, 7.204, 14.679], [9.816, 2.043, 14.65], [6.548, 6.472, 17.165], [1.283, 1.365, 18.96], [8.365, 2.828, 16.74], [2.592, 4.663, 14.911], [0.699, 4.437, 14.605], [5.484, 6.525, 19.114], [7.5, 4.623, 17.155], [1.315, 4.937, 19.02], [4.444, 2.078, 16.479], [6.002, 4.646, 14.133], [4.388, 10.793, 16.563], [3.899, 8.111, 17.94], [9.254, 4.979, 18.676]]}, "run_times": ["melt and quench of 2 cells with the learned potential PET-MAD, 64 runs (170 atoms): 4,254 to 5,451 s each on 4 vCPUs (AMD EPYC).", "r²SCAN relaxation, 128 runs (170 atoms): 150 to 1,060 s each on 16 vCPUs (AMD EPYC, Intel Xeon).", "HSE06 single point, 4 runs (170 atoms): 448 to 1,343 s each on 16 vCPUs (AMD EPYC, Intel Xeon)."]}